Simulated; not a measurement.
{"material": "amorphous Si₅₇H₂₆N₁₇ at 2.455 g/cm³", "nominal_atomic_percent": {"H": 26.0, "N": 17.0, "Si": 57.0}, "how_its_cells_were_made": "Learned potentials (NEPs) cooled 6 melts of about 121 atoms (starting temperature 2800 to 3100 K) at 6.1 to 100 K/ps, at the stated density. Of several coolings of each, the amorphous one of lowest energy was annealed by the learned potential PET-MAD. The amorphous ones were 6 from NEP89. VASP, in r²SCAN+rVV10 without spin, then relaxed each glass's atoms at 0 K. Springs hindered gas molecules from forming while it was hot. The density is an input. So fast a quench leaves far more dangling bonds than a real film has, and the composition may really crystallise or unmix.", "cells": 6, "density": {"method": "It's an input.", "g_per_cm3": 2.45}, "pressure": {"method": "The static pressure at that density, in r²SCAN+rVV10 by our DFT code.", "known_error": "It was within 1.5 GPa of VASP's in 19 films. It depends on the quench, and isn't a prediction of a deposited film's stress.", "gpa": 5.9}, "thermal_conductivity": {"method": "Calculated by the harmonic theory of Allen and Feldman, in r²SCAN+rVV10 without spin, by our plane-wave PAW DFT code. That relaxed each cell's atoms again at its volume, to 0.003 eV/Å, and found its force constants by perturbation theory, at 500 eV and the k-point (¼, ¼, ¼). They were interpolated to 4×4×4 wavevectors, with the long-ranged forces of the Born charges. Those forces are left out in cells 1, 2, 3, 4 and 6, and the levels there are smeared by 0.05 eV. A mode's diffusivity sums its couplings to the others by the heat flux, and we gave that sum's delta function a Gaussian's standard deviation of 1.3 meV, which is four spacings of the lower half of the modes. The modes have Bose–Einstein statistics, and the structure is frozen at every temperature. Anharmonicity, the long free paths of sound waves, any electrons' heat and a film's interfaces are left out.", "known_error": "It failed its check, and can read far too low. For 17 films of silicon nitride, silicon and carbon at room temperature, it gave a median 0.7 of the measured value, and 0.4 to 1.0 for eight in ten. It told them apart no better than one constant does. Hydrogenated silicon came out at a third of the measured value, and a bulk diamond-like carbon at under a tenth. Three carbon films read 0.8 to 1.5 at room temperature, and 0.4 to 0.9 at 100 K.", "numerical_tests": "In tests on ten networks' cells, more k-points moved the value at 300 K by 1% or less, and the Born charges' forces by up to 3%. Twice the atoms raised silicon's by 11%. VASP's force constants, with our own sum, agreed within about 1% in one cell.", "cautions": ["Some of these results are doubtful; see the notes after them."], "at_300_k_w_per_m_k": 0.703, "its_standard_error_over_the_cells": 0.01, "by_cell_at_300_k_w_per_m_k": {"1": 0.752, "2": 0.666, "3": 0.72, "4": 0.718, "5": 0.701, "6": 0.66}, "thermal_diffusivity_at_300_k_mm2_per_s": 0.359, "by_temperature_w_per_m_k": {"100 K": 0.386, "150 K": 0.522, "200 K": 0.608, "250 K": 0.665, "300 K": 0.703, "400 K": 0.75, "500 K": 0.776, "600 K": 0.791}, "notes_on_the_results": {"cautions": ["In every cell, halving or doubling the Gaussian changes the value at 100 K by 11 to 18%.", "Cell 1: Its response to a field was very uneven, or off by over 10% by the program's estimate, so it was run again without the field."]}}, "minimum_thermal_conductivity": {"method": "Cahill and Pohl's formula, for comparison, with the speeds of sound from Voigt's averages of VASP's r²SCAN+rVV10 elastic constants. For those a learned potential proposed how the ions follow a strain.", "known_error": "For 17 films, the value at 300 K was a median 0.75 of the measured one, and 0.55 to 1.5 for eight in ten. It told them apart no better than one constant does.", "longitudinal_and_transverse_speeds_km_per_s": [7.87, 4.35], "at_300_k_w_per_m_k": 1.3, "at_high_temperature_w_per_m_k": 1.7}, "thermodynamics": {"method": "Our harmonic sums over the same r²SCAN+rVV10 modes of our DFT code, at constant volume.", "known_error": "They weren't checked against measurements. They leave out anharmonicity, expansion, the glass transition and the configurational entropy.", "heat_capacity_j_per_g_k": {"100 K": 0.268, "150 K": 0.436, "200 K": 0.582, "250 K": 0.702, "300 K": 0.797, "400 K": 0.934, "500 K": 1.02, "600 K": 1.09}, "vibrational_entropy_at_300_k_j_per_k_and_mole_of_atoms": 13.4, "zero_point_energy_mev_per_atom": 117.0}, "vibrations": {"method": "Our sums over the same harmonic r²SCAN+rVV10 modes and Allen–Feldman diffusivities of our DFT code, with the cells pooled. A participation ratio is 1 where all atoms share a mode's energy equally.", "known_error": "They weren't checked against measurements. In four cells of various glasses, VASP's wavenumbers agreed within about 5 cm⁻¹ (root mean square). So small a cell describes the lowest band poorly, and overstates a localised mode's participation ratio.", "columns": ["per cent of the modes", "their mean diffusivity in mm²/s", "per cent of the conductivity at 300 K", "their mean participation ratio at Γ", "per cent of the infrared intensity at Γ, by the Born charges of cell 5"], "by_wavenumber_per_cm": {"0 to 200": [17.6, 0.674, 53.7, 0.35, 0.8], "200 to 400": [22.0, 0.377, 32.9, 0.36, 3.3], "400 to 600": [23.6, 0.148, 10.8, 0.24, 8.2], "600 to 800": [12.0, 0.063, 1.6, 0.1, 23.9], "800 to 1000": [12.9, 0.062, 1.0, 0.11, 39.1], "1000 to 1200": [3.2, 0.031, 0.1, 0.06, 4.4], "1200 to 1400": [0.1, 0.0, 0.0, 0.01, 0.0], "1400 to 1600": [0.1, 0.07, 0.0, 0.01, 9.1], "1600 to 1800": [0.1, 0.0, 0.0, 0.01, 0.0], "2000 to 2200": [4.3, 0.004, 0.0, 0.01, 7.7], "2200 to 2400": [3.7, 0.002, 0.0, 0.01, 3.0], "2400 to 2600": [0.1, 0.0, 0.0, 0.01, 0.1], "3400 to 3600": [0.2, 0.0, 0.0, 0.01, 0.3]}}, "run_times": ["r²SCAN+rVV10 relaxation, perturbation theory with a field and Allen–Feldman sums in our DFT code, 2 runs (121 atoms): 825 to 864 s each on 16 vCPUs (AMD EPYC).", "r²SCAN+rVV10 relaxation, perturbation theory and Allen–Feldman sums in our DFT code, 5 runs (121 atoms): 695 to 806 s each on 16 vCPUs (AMD EPYC)."]}